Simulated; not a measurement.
{"formula": "MoFeSn", "space_group": "F-43m", "property": "spin–orbit splittings at the band edges", "method": {"name": "r²SCAN with spin–orbit coupling", "program": "dft", "known_error": "In our tests on 11 semiconductors with no atom heavier than tellurium, r²SCAN's split-off energies were typically 5% under the measured ones (in Carrier and Wei, arXiv:cond-mat/0403409), while its gaps are usually too narrow, and its spin splittings have had only one test against measurement (Sakano et al., arXiv:1205.3005)."}, "notes": ["The bands, and so the gap, were made self-consistent with spin–orbit coupling, with no atom moved.", "The remaining notes are on the crystal's structure and ground state.", "r²SCAN puts the magnetic metals Cr, Fe and Co too low in energy beside many of their compounds, so one that has been made can seem unstable, most of all where that element is among its competing phases.", "In an intermetallic compound, boride, carbide or silicide of a transition metal, the gap in r²SCAN can be too wide as well as too narrow."], "caution": "Some of these results are doubtful; see the notes after them.", "values": {"r²SCAN_gap_without_the_coupling_eV": 0.1, "r²SCAN_gap_with_the_coupling_eV": 0.08, "valence_top_at": "W", "conduction_bottom_at": "X", "valence_spin_splitting_meV": 120, "conduction_spin_splitting_meV": 0, "conduction_spin_splitting_coefficient_α_eV_Å": 0.12}, "structure": {"cell": {"a": 5.844}, "sites": [["Mo", "4a", 0, 0, 0], ["Fe", "4c", 0.25, 0.25, 0.25], ["Sn", "4b", 0.5, 0.5, 0.5]], "relaxed_in": "r²SCAN", "starting_structure": "a calculated one from the Open Quantum Materials Database"}, "ground_state": {"method": "r²SCAN", "program": "dft", "energy_above_hull_meV_per_atom": 228, "magnetic_order": "none"}, "notes_on_the_results": {"notes": ["r²SCAN's gap with the coupling, 0.08 eV, is well under HSE06's with spin–orbit coupling, 0.47, which can make the spin splittings many times too large.", "Without the coupling, neither edge is a threefold level that lies clear of the other bands, so no split-off energy is given.", "Spins at the valence edge: the band's two branches lie 124 meV apart. The edge is a valley away from the k-points at which time reversal makes them meet, so it has no linear coefficient. Of such points the band comes nearest to the edge at L, 19 meV lower, near which its branches part by 2αk, with α of 0.07 eV Å across [1 1 1] and next to nothing along it.", "Spins at the conduction edge: the band's two branches lie within 1 meV of each other. Near X they part by 2αk, with a linear coefficient α of 0.12 eV Å across [1 0 0] and next to nothing along it. The spins turn the opposite way to k as k goes round the point, in Dresselhaus's pattern. Their component along any one axis makes up at most 50% of their squared length, with each direction of k weighted by its splitting squared. The points that are equivalent to it, or nearly, have other axes, and over them all the share is 33%. Rashba's pattern makes up 0% of the spins' squared length, with the same weights."]}, "run_times": {"this_property": ["r²SCAN+SOC single point with band energies (3 atoms, 7×7×7 k-mesh, with a search for the band edges over many further k-points): 9 s on 4 vCPUs (AMD EPYC)."]}}